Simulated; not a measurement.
{"title": "Diffusion of Ca through V₂N, by V vacancies", "series": ["Ca in conducting nitrides, on a metal's site", "Guests in V₂N, on the V site"], "method": "Plane-wave PAW DFT in our DFT code, in a neutral periodic cell of the ideal crystal, of fixed size, at 0 K, with no zero-point energy or spin–orbit coupling. The learned potential PET-MAD-S 1.6 proposed starting structures, and gives none of the values. r²SCAN relaxed them with quicker settings: a 2×2×2 k-mesh, a smearing of 0.2 eV, coarser grids, larger cores for a host's late metals, and plane waves that fade out around 390 eV. r²SCAN's energies are single points at those structures, on a 6×6×6 mesh (interpolated from a coarser one) with that cutoff at 510 eV and a search for lower electronic and magnetic states, and are extrapolated from a smearing of 0.1 eV to none. PBEsol, RPBE and optB86b-vdW gave single points on the coarse mesh, with spin only where r²SCAN has moments and with those structures stretched to each one's own lattice, and take r²SCAN's correction for the mesh.", "search": "The potential found 24 forms and tried 88 paths between them. r²SCAN then made 18 relaxations, screened the saddles that could matter by single points, and made 10 climbing-image elastic bands, from bent starts. No saddle's vibrations were calculated. The search allows one vacancy, within 5.0 Å of the guest, and at most one host atom on a wrong site, so it leaves out clusters of vacancies. This is diffusion through the perfect lattice, while in a real film grain boundaries are often much faster.", "definitions": "The migration barrier is the highest saddle of the lowest path found on which the guest can travel without end, over the defect's lowest form. The pair has to travel as a whole, so the vacancy must also get round the guest, or leave it and come back. A binding energy is positive where the two attract. The activation energies are the highest saddle over the lone guest on its site, with and without the cost of making the vacancy, and hold at low temperature while few guests are paired. But where a vacancy costs less than the binding energy, most guests on these sites are paired in equilibrium, so the one with equilibrium vacancies counts from the pair, and equals the migration barrier. Clusters aren't allowed for. A guest that prefers another sort of site has to pay that difference too. A removed host atom goes to a reservoir at either of two limits. Each is where the host meets that pure element (body-centred cubic V; N₂ gas) or, if that comes first, where the other element's vacancies cost nothing. Each method has its own limits, which are named as in r²SCAN. These are outer bounds, which ignore antisites, the host's other compounds and any that the guest would form. A relaxation volume is by how much the defect would swell the crystal at a fixed shape (which the bulk modulus also assumes), and directions are on the conventional cell's three axes.", "known_errors": "Against measurements, the main method's activation energies with equilibrium vacancies, taken at a pure element's chemical potential or midway between the two and not at these records' narrower limits, were 51% off on average (2.25 eV, and at worst 101% too high, for Mo in MoSi₂) for 10 cases in TiC, ZrC, NbC, NiAl, MoSi₂, TiSi₂, CoSi₂ and TiN, and 9 were too high. That misses our mark for the values. The other functionals erred alike. The cell's size and the search's limits explain a part. The rest, which wasn't tested, is probably that real samples are off stoichiometry, and diffuse by clusters of defects or along boundaries. So diffusion in a real film may be many decades faster. The barrier wasn't checked apart from the other terms. In tests, a final mesh 1.6 times as dense moved 9 barriers by 0.01 eV on average (0.4% of their size, and 0.03 eV at most), and 21 vacancies' formation energies by 0.03 eV on average (1.4% of their size, and 0.13 eV at most). Cells of twice the size moved 14 barriers by 0.09 eV on average (3.0% of their size, and 0.39 eV at most), and 12 vacancies' formation energies by 0.07 eV on average (2.3% of their size, and 0.29 eV at most). VASP in our DFT code's place moved 7 barriers by 0.01 eV on average (0.3% of their size, and 0.02 eV at most), and 4 vacancies' formation energies by 0.01 eV on average (0.3% of their size, and 0.02 eV at most). The search can miss a lower path or form. Of 53 routes that a test searched again, twice as hard and with other potentials, 4 ended with a saddle or a resting form over 0.1 eV lower, and 2 with one that much higher, by up to 23% of the barrier. Binding energies are less sure in proportion. The denser mesh moved 7 of them by 0.03 eV on average (9% of their size, and 0.06 eV at most), and the larger cells moved 10 by 0.04 eV (10%, and 0.14 eV at most).", "host": {"name": "V₂N", "structure": "ε-Fe₂N type, a hexagonal metal with half its octahedral holes filled", "space_group": "P-31m (162)", "r²SCAN lattice constants, Å": [4.876, 4.876, 4.515], "r²SCAN bulk modulus, GPa": 287, "supercell": "108 sites, at least 10.75 Å from their images", "formation energy, eV per atom": {"r²SCAN": -1.1, "PBEsol": -1.12, "RPBE": -0.85, "optB86b-vdW": -1.1}, "r²SCAN mean Bader charges, e": {"V": 0.89, "N": -1.79}, "r²SCAN chemical potentials, in eV from the pure elements'": {"V-rich": {"V": 0.0, "N": -3.29}, "N-rich": {"V": -1.64, "N": 0.0}}}, "values": {"migration barrier, eV": {"r²SCAN": 3.46, "PBEsol": 3.59, "RPBE": 3.29, "optB86b-vdW": 3.45}, "vacancy's formation energy, eV": {"against pure V": {"r²SCAN": 2.77, "PBEsol": 3.0, "RPBE": 2.48, "optB86b-vdW": 2.88}, "V-rich": {"r²SCAN": 2.77, "PBEsol": 3.0, "RPBE": 2.48, "optB86b-vdW": 2.88}, "N-rich": {"r²SCAN": 1.13, "PBEsol": 1.31, "RPBE": 1.21, "optB86b-vdW": 1.23}}, "activation energy with equilibrium vacancies, eV": {"V-rich": {"r²SCAN": 4.87, "PBEsol": 5.23, "RPBE": 4.56, "optB86b-vdW": 4.98}, "N-rich": {"r²SCAN": 3.46, "PBEsol": 3.59, "RPBE": 3.29, "optB86b-vdW": 3.45}}, "binding energy of the lowest pair, eV": {"r²SCAN": 1.37, "PBEsol": 1.36, "RPBE": 1.21, "optB86b-vdW": 1.35}, "activation energy at a fixed concentration of vacancies, eV": {"r²SCAN": 2.1, "PBEsol": 2.23, "RPBE": 2.08, "optB86b-vdW": 2.11}, "r²SCAN binding energy of a pair 4.84 Å apart, partly with the quicker settings, eV": 0.0, "the path's highest hop that moves the guest": {"in which": "an atom of V moves 2.71 Å and the guest moves 1.3 Å", "its top over the lowest pair, eV": {"r²SCAN": 3.3, "PBEsol": 3.43, "RPBE": 3.16, "optB86b-vdW": 3.32}}, "directions": "That barrier is for travel in all three dimensions.", "agreement": "r²SCAN, PBEsol, RPBE and optB86b-vdW put the migration barrier from 3.29 to 3.59 eV, a spread of 9% of r²SCAN's value."}, "rates": {"about": "Each is log₁₀ of a rate in s⁻¹, as ν exp(−E/kT) with that functional's energy. ν is 5.5 THz, the frequency in a sine-shaped well of the limiting hop's r²SCAN height, length and mass. That leaves out the entropy and the number of equivalent hops, which can add two or more decades, and an error of 0.1 eV is 0.75 decades at 400 °C.", "one pair's passages over the highest saddle": {"100 °C": {"r²SCAN": -34.0, "PBEsol": -35.7, "RPBE": -31.7, "optB86b-vdW": -33.9}, "400 °C": {"r²SCAN": -13.2, "PBEsol": -14.1, "RPBE": -11.9, "optB86b-vdW": -13.1}, "800 °C": {"r²SCAN": -3.5, "PBEsol": -4.1, "RPBE": -2.7, "optB86b-vdW": -3.5}}}, "the lowest form, in r²SCAN": {"form": "The guest lies off the sites, 1.36 Å from the nearest. Empty sites: V (1.4 Å from the guest), V (1.4 Å from the guest).", "guest's nearest atoms' distances, Å": {"N": [2.41, 2.42, 2.59, 2.59, 2.6, 2.6], "V": [2.61, 2.61, 2.61, 2.61]}, "guest's Bader charge, e": 1.23, "guest's Bader volume, Å³": 10.9, "guest's moment, μB": 0.0, "relaxation volume, Å³": 2.1, "atoms around the guest (x y z from it, Å)": "N -1.20 2.09 0.08; N 1.21 -2.09 -0.07; N 1.24 0.66 -2.18; N -1.19 -0.74 -2.18; N 1.19 0.74 2.19; N -1.24 -0.66 2.19; V 2.19 -0.77 -1.18; V -0.43 -2.28 -1.18; V 0.43 2.28 1.19; V -2.19 0.76 1.19; V -2.84 -0.75 -1.12; V 2.07 2.08 -1.12; V -2.07 -2.08 1.13; V 2.84 0.75 1.13; V 0.40 -0.70 -3.33; V -0.40 0.69 3.34"}, "the highest saddle, in r²SCAN": {"on a hop in which": "an atom of V moves 2.73 Å", "that atom's nearest atoms' distances, Å": {"N": [1.96, 2.18, 2.22, 2.41, 2.5], "V": [2.39, 2.47]}, "guest's nearest atoms' distances, Å": {"N": [2.16, 2.16, 2.24], "V": [2.8, 2.8]}, "guest's Bader charge, e": 1.17, "guest's Bader volume, Å³": 10.6, "guest's moment, μB": 0.0, "relaxation volume, Å³": 6.9, "atoms around the guest (x y z from it, Å)": "N -0.71 1.64 1.21; N -0.78 -1.50 -1.35; N 1.87 0.09 -1.22; V -1.39 0.24 2.41; V 0.16 -2.80 -0.07; V -1.47 0.04 -2.42; V 1.00 -1.32 -2.34; V 1.04 -1.36 2.31; V -2.36 1.67 0.07; V 1.03 1.55 2.22; V 2.68 -1.28 -0.04; V 1.07 1.50 -2.35; V 0.21 2.99 0.05; V 2.64 1.52 -0.04; N -2.96 0.22 -1.13; N 1.80 -2.68 1.07"}, "path": {"about": "Energies here are r²SCAN's with the quicker settings, over form A, which is the lowest with the final ones. These hops can be repeated without end, and each round advances the guest by 4.51 Å along [0 0 1] on average.", "forms": {"A": {"energy, eV": 0.0, "form": "The guest lies off the sites, 1.36 Å from the nearest. Empty sites: V (1.4 Å from the guest), V (1.4 Å from the guest)."}, "B": {"energy, eV": 1.44, "form": "The guest is on a site of V, 0.08 Å from its centre. Empty site: V (4.8 Å from the guest)."}, "C": {"energy, eV": 1.05, "form": "The guest is on a site of V, 0.32 Å from its centre. Empty site: V (2.5 Å from the guest)."}, "D": {"energy, eV": 1.11, "form": "The guest is on a site of V, 0.2 Å from its centre. Empty site: V (2.6 Å from the guest)."}, "E": {"energy, eV": 1.46, "form": "The guest is on a site of V, 0.05 Å from its centre. Empty site: V (4.9 Å from the guest)."}, "F": {"energy, eV": 1.22, "form": "The guest is on a site of V, 0.22 Å from its centre. Empty site: V (2.6 Å from the guest)."}}, "hops": [{"from": "A", "to": "B", "in which": "an atom of V moves 2.71 Å and the guest moves 1.3 Å", "top, eV": 3.34}, {"from": "B", "to": "C", "in which": "an atom of V moves 2.58 Å", "top, eV": 3.17}, {"from": "C", "to": "D", "in which": "the guest moves 2.34 Å", "top, eV": 2.03}, {"from": "D", "to": "E", "in which": "an atom of V moves 2.73 Å", "top, eV": 3.52}, {"from": "E", "to": "F", "in which": "an atom of V moves 2.68 Å", "top, eV": 3.5}, {"from": "F", "to": "F", "in which": "the guest moves 2.41 Å", "top, eV": 1.36}, {"from": "F", "to": "E", "in which": "an atom of V moves 2.68 Å", "top, eV": 3.5}, {"from": "E", "to": "D", "in which": "an atom of V moves 2.73 Å", "top, eV": 3.52}, {"from": "D", "to": "C", "in which": "the guest moves 2.34 Å", "top, eV": 2.03}, {"from": "C", "to": "B", "in which": "an atom of V moves 2.58 Å", "top, eV": 3.17}, {"from": "B", "to": "A", "in which": "an atom of V moves 2.71 Å and the guest moves 1.3 Å", "top, eV": 3.34}]}, "run_times": ["r²SCAN relaxation of the perfect supercell, in our DFT code (108 atoms): 55 s on 16 vCPUs (AMD EPYC).", "r²SCAN single points at the full cutoff, on the fine mesh with a search for lower electronic states, and on the coarse mesh, in our DFT code, 2 runs (107 to 108 atoms): 657 to 684 s each on 16 vCPUs (AMD EPYC).", "single points in PBEsol, RPBE, optB86b-vdW, in our DFT code, 2 runs (107 to 108 atoms): 103 to 105 s each on 8 vCPUs (AMD EPYC).", "relaxations of a reference crystal or molecule in each functional, in our DFT code, 8 runs (1 to 9 atoms): 7 to 49 s each on 8 vCPUs (AMD EPYC).", "a search for forms and paths with the learned potential PET-MAD-S 1.6, which only proposes structures (107 atoms): 522 s on 8 vCPUs (Intel Xeon).", "a stretch of the search for the lowest path, which is many r²SCAN relaxations and elastic bands, in our DFT code (107 atoms): 252 s on one H100.", "r²SCAN single points at the full cutoff, on the fine mesh with a search for lower electronic states, and on the coarse mesh, in our DFT code, 5 runs (107 to 108 atoms): 35 to 64 s each on one H100.", "single points in PBEsol, RPBE, optB86b-vdW, in our DFT code, 2 runs (107 to 108 atoms): 16 to 80 s each on one H100.", "a search for single sites' forms with the learned potential PET-MAD-S 1.6, which only proposes structures, 2 runs (107 to 108 atoms): 71 to 533 s each on 4 vCPUs (AMD EPYC).", "r²SCAN relaxations of one site, in our DFT code, 2 runs (107 to 108 atoms): 99 to 436 s each on 8 vCPUs (AMD EPYC, AMD EPYC 9755)."]}